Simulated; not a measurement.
{"formula": "Sr2SiO4", "space_group": "P2_1/c", "property": "point defect", "of": {"defect": "interstitial H"}, "method": {"name": "DD-RSH-CAM supercell at one k-point, with the atoms relaxed from where r²SCAN left them after a search in PBEsol, and corrected for its size, with r²SCAN's changes of energy in a larger supercell of 252 atoms", "program": "VASP 6.6.1, with our DFT code for the band gap and the permittivities, and pydefect 0.10.1 for the correction", "known_error": "Hydrogen's levels were 0.13 eV from measured ones on average in eight semiconductors, though in wide gaps it came out deep where a shallow state is also seen; those tests had no larger supercell and no relaxation in the hybrid."}, "notes": ["Charges from +1 to −1 were calculated, in a supercell of 112 atoms whose images lie 12.1 Å apart. There, at one mean-value k-point, away from Γ, VASP relaxed 36 defect structures with PBEsol, and then, with r²SCAN, the best at each charge that the defect held. A relaxation stops, often at its first step in the second functional, once it is predicted to gain under 4 meV more in the first or 8 meV in the second, and that gain is counted. One that runs out of steps may have up to 50 meV left. The size correction (after Kumagai and Oba) uses a static permittivity of 9.8 to 14.8 by axis.", "Only its likeliest places were calculated, so a lower one may have been missed. Only the nearest neighbours are listed, so longer bonds may be left out.", "In our tests on nine oxides of Zn, Cd or main-group metals, DD-RSH-CAM's gap was always wider than the measured one, by 0.7 eV on average. So this gap may be too wide, and levels may lie nearer one edge or both than is given.", "The remaining notes are on the crystal's structure and ground state.", "The gap in r²SCAN is typically 20 to 30% too narrow, by our tests."], "values": {"host_band_gap_eV": 8.29, "stable_charges": [1, -1], "transition_levels": [{"charges": "+1/-1", "above_valence_band_eV": 5.74, "below_conduction_band_eV": 2.55}]}, "structure": {"cell": {"a": 5.672, "b": 7.089, "c": 11.007, "beta": 117.84}, "sites": [["Sr", "4e", 0.0296, 0.0004, 0.3026], ["Sr", "4e", 0.3135, 0.1579, 0.0767], ["Si", "4e", 0.3394, 0.7212, 0.0812], ["O", "4e", 0.155, 0.6773, 0.6411], ["O", "4e", 0.2428, 0.6817, 0.4291], ["O", "4e", 0.2908, 0.0042, 0.5699], ["O", "4e", 0.3459, 0.2307, 0.8222]], "relaxed_in": "r²SCAN", "starting_structure": "a calculated one from the Materials Project"}, "ground_state": {"method": "r²SCAN", "program": "our DFT code", "energy_above_hull_meV_per_atom": 0, "magnetic_order": "none"}, "notes_on_the_results": {"notes": ["VASP then relaxed the perfect cell and three of the defect's structures in DD-RSH-CAM, on the same lattice. The perfect cell's atoms moved by up to 0.06 Å, which gained 0.47 eV, and the defect's structures were given the same moves beforehand. The valence-band top is the perfect cell's highest level, moved by r²SCAN's step from its k-point to the true top. The gap of 8.29 eV is DD-RSH-CAM's by our DFT code on r²SCAN's structure, less the 0.02 eV by which relaxing narrowed it at the cell's k-point. DD-RSH-CAM's share of exact exchange falls from 100% at short range to 33% at long range, which is the inverse of the crystal's electronic permittivity, and is half way between at 0.3 Å.", "With r²SCAN, VASP also relaxed the states that are stable or nearly so in a larger supercell, of 252 atoms whose images lie 15.3 Å apart, and corrected them likewise. That changed their energies by −0.01 eV at +1, 0.00 eV at 0 and +0.01 eV at −1. DD-RSH-CAM wasn't run in that cell, and its energies at those charges are given the same changes.", "As the Fermi level rises through the gap, the defect's charge goes from +1 to −1. (+1/−1) lies 5.74 eV above the valence-band top and 2.55 eV below the conduction-band bottom. It takes more than one electron at once (negative U), and there the charge 0 lies 1.34 eV higher.", "Counting from the valence-band top, the study from r²SCAN's energies, in HSE06's gap of 6.3 eV, has (+1/−1) at 4.22 eV. That puts (+1/−1) 2.12 eV below HSE06's conduction-band bottom.", "At a charge of +1, it has 2 O at 1.11 to 1.27 Å. At a charge of −1, it has 1 Si at 1.66 Å and 2 Sr at 2.13 to 2.33 Å.", "The defect's own relaxation in DD-RSH-CAM gained 0.04 eV at +1, 0.02 eV at 0 and 0.05 eV at −1.", "From H₂ gas at 1000 K and 1 bar, whatever else that would form, H⁺ costs −3.68 eV with the Fermi level at the valence-band top."]}, "run_times": {"this_property": ["Our DFT code, r²SCAN DFPT permittivity and Born charges with their ground state (28 atoms, 24 k-points, further k-points of its own for the field's response): 14 s on 16 vCPUs (AMD EPYC).", "Our DFT code, RPA@r²SCAN dielectric matrix at one q-point with its ground state (28 atoms, 2 k-points, 1,633 empty bands, 150 eV screening cutoff): 58 s on 16 vCPUs (AMD EPYC).", "Our DFT code, DD-RSH-CAM single point (28 atoms, 18 k-points): 85 s on 16 vCPUs (AMD EPYC).", "Our DFT code, DD-RSH-CAM's screened stand-in single point with band energies (28 atoms, 18 k-points, bands at 6 k-points): 3.3 min on 16 vCPUs (AMD EPYC).", "Our DFT code, r²SCAN single point (28 atoms, 24 k-points): 17 s on 4 vCPUs (AMD EPYC).", "Our DFT code, HSE06 single point with band energies (28 atoms, 18 k-points, bands at 6 k-points): 2.5 min on 16 vCPUs (AMD EPYC).", "Our DFT code, r²SCAN single point with band energies (28 atoms, 48 k-points, bands at 4 k-points): 12 s on 16 vCPUs (AMD EPYC).", "Our DFT code, r²SCAN DFPT Γ-point phonons, permittivity and Born charges with their ground state (28 atoms, 24 k-points, further k-points of its own for the field's response): 69 s on 16 vCPUs (AMD EPYC).", "pydefect, finite-size charge corrections, 38 runs: 2 to 3 s each on 4 vCPUs, summing to 78 s.", "Its runs, timed or not, include those on the perfect crystal, and the semilocal search for the defect's structures."]}}